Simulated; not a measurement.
{"formula": "La3Zr2TaN6", "space_group": "C2/m", "property": "band gap", "method": {"name": "HSE06, without phonons or spin–orbit coupling, but for the values that name the coupling", "program": "dft", "known_error": "In our tests HSE06 closed several narrow gaps, of up to 0.3 eV, and an optical one of 0.75 eV. A zero can also be false where the real crystal has a lower symmetry."}, "notes": ["The calculation keeps the crystal's symmetry, so it could miss a gap that needs orbitals or charges to order, or atoms to pair."], "structure": {"cell": {"a": 5.768, "b": 9.985, "c": 6.209, "beta": 108.06}, "sites": [["La", "2a", 0, 0, 0], ["La", "4g", 0, 0.3325, 0], ["Zr", "4h", 0, 0.1667, 0.5], ["Ta", "2d", 0, 0.5, 0.5], ["N", "4i", 0.2454, 0, 0.6984], ["N", "8j", 0.2258, 0.3396, 0.6964]], "relaxed_in": "r²SCAN", "starting_structure": "a calculated one from the Alexandria database"}, "values": {"band_gap_eV": 0.0, "band_gap_with_spin_orbit_eV": 0.0}, "ground_state": {"method": "r²SCAN", "program": "dft", "energy_above_hull_meV_per_atom": 33, "band_gap_eV": 0.0, "band_gap_with_spin_orbit_eV": 0.0, "magnetic_order": "none"}, "notes_on_the_results": {"notes": ["When HSE06 is made self-consistent with spin–orbit coupling, there is still no gap."]}, "run_times": {"this_property": ["HSE06 single point with band energies (12 atoms, 100 k-points, bands at 12 k-points): 30 s on 16 vCPUs (AMD EPYC).", "HSE06 single point (12 atoms, 100 k-points): 31 s on 16 vCPUs (AMD EPYC).", "r²SCAN+SOC single point with band energies (12 atoms, 180 k-points, with a search for the band edges over many further k-points): 35 s on 16 vCPUs (AMD EPYC).", "HSE06+SOC single point with band energies (12 atoms, 100 k-points, bands at 5 k-points): 3.9 min on 16 vCPUs (AMD EPYC).", "Together these used 88 vCPU-minutes."]}}